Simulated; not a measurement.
{"formula": "AcIrSbO", "space_group": "P4/nmm", "property": "Bader charges", "method": {"name": "r²SCAN, with Bader's analysis of the density", "program": "our DFT code", "known_error": "In our tests on over 100 crystals, our DFT code's and VASP's mean charges of an element differed by 0.01 e in the median, and by about 0.3 e at most, in perchlorates, where our DFT code's match a calculation with all the electrons."}, "notes": ["A Bader charge is not an oxidation state: in a salt it's usually smaller, and in an alloy it also counts how the atoms share the space.", "Our own script averages the atoms' charges, and gives any maximum of the density on a bond between two like atoms of a non-metal or metalloid to those atoms.", "Electrons between the atoms, as in an electride, count as an atom's unless the density has a maximum there.", "The values leave out spin–orbit coupling."], "structure": {"origin_choice": 2, "cell": {"a": 4.281, "c": 9.353}, "sites": [["Ac", "2c", 0.25, 0.25, 0.366], ["Ir", "2a", 0.75, 0.25, 0], ["Sb", "2c", 0.25, 0.25, 0.8397], ["O", "2b", 0.75, 0.25, 0.5]], "relaxed_in": "r²SCAN", "starting_structure": "a calculated one from the Alexandria database"}, "values": {"mean_charges_e": {"Ac": 2.11, "Ir": -0.75, "Sb": 0.09, "O": -1.45}, "mean_basin_volumes_Å3": {"Ac": 23.0, "Ir": 22.8, "Sb": 25.6, "O": 14.4}}, "ground_state": {"method": "r²SCAN", "program": "our DFT code", "energy_above_hull_meV_per_atom": 12, "magnetic_order": "none"}, "run_times": {"this_property": ["Our DFT code, r²SCAN single point with Bader charges (8 atoms, 512 k-points): 36 s on 4 vCPUs (Intel Xeon)."]}}